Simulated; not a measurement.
{"formula": "TiV3Se8", "space_group": "R-3m", "property": "magnetic moments under pressure", "method": {"name": "r²SCAN+rVV10, from cells of slightly less and more volume with the shape and atoms relaxed, at 0 K", "program": "dft", "known_error": "In our tests of r²SCAN on three strongly magnetic metals, the net moment's fall with pressure was within 12% of the measured one in two of them, but three times too small in YFe₂, and in 29 crystals whose d ln m/d ln V was 1 or more, another meta-GGA found no magnetic order in half, and typically differed by a factor of two in the rest."}, "notes": ["Its molecules, chains or layers are only weakly bound to one another, so the modulus, and any slope per GPa, is rough.", "The remaining notes are on the crystal's structure and ground state.", "Without a U, r²SCAN+rVV10 can turn an insulating sulfide or selenide with moments into a metal, as r²SCAN did GaV₄S₈ in our tests, though most such metals had no gap in HSE06 either.", "r²SCAN+rVV10 can give a metal moments that are too large, or that the real one lacks, and can choose the wrong order."], "caution": "The crystal's structure or ground state is in some doubt; see the notes after the results.", "values": {"log_moment_slope_with_log_volume": 0.39, "hydrostatic_bulk_modulus_GPa": 32.3}, "structure": {"cell": {"a": 6.841, "c": 18.95}, "sites": [["Ti", "3a", 0, 0, 0], ["V", "9e", 0.5, 0, 0], ["Se", "6c", 0, 0, 0.2529], ["Se", "18h", 0.1653, 0.8347, 0.5846]], "relaxed_in": "r²SCAN+rVV10", "starting_structure": "a calculated one from the Alexandria database"}, "ground_state": {"method": "r²SCAN+rVV10", "program": "dft", "energy_above_hull_meV_per_atom": 16, "magnetic_order": "ferromagnetic", "kind_of_order_is_decided_in_this_method": false}, "notes_on_the_results": {"notes": ["With 2% less and more volume (steps of 0.02 in ln V), and the shape and atoms relaxed, in the same magnetic order, the pressure changes by +0.72 and −0.58 GPa, which is a bulk modulus of 32.3 GPa. Each 1% of volume changes a by 0.16% and c by 0.67%.", "The integral of the spin density's size, which is 0.49 μB per atom, changes by −0.82% when squeezed and by +0.74% when stretched, so d ln m/d ln V is 0.39. The net moment changes by 0.000 and −0.008 μB per formula unit.", "The remaining notes are on the crystal's structure and ground state.", "The magnetic order is undecided, since the lowest states are too close to rank with confidence."]}, "run_times": {"this_property": ["r²SCAN+rVV10 relaxation in a fixed cell, 7 runs (12 atoms, 432 k-points, spin-polarised): from 16 s (1 step) to 60 s (4 steps) on 16 vCPUs, summing to 4.2 min."]}}